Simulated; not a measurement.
{"formula": "Mg2NiO3", "space_group": "Immm", "property": "magnetic ordering temperature, exchange couplings and magnons", "method": {"name": "r²SCAN linear response, with a classical Monte Carlo", "program": "The DFT code and UppASD 6.0.2"}, "notes": ["The spins are turned slightly, with all the electrons free to relax, and the energy is mapped on E = −Σ J e·e over pairs of unit vectors, so a positive J favours parallel spins.", "The response leaves out the U with which the crystal was relaxed.", "The Curie–Weiss temperature is much rougher than an ordering temperature, and can have the wrong sign where couplings compete.", "A coupling's neighbours are the number of such pairs that an atom of its first site has, on average.", "With the same couplings, quantum spins S would have mean-field and Curie–Weiss temperatures (S + 1)/S times as large as these classical ones.", "The remaining notes are on the crystal's structure and ground state.", "In our tests on oxides of divalent Mn or Ni, the gap in r²SCAN with a U was mostly too narrow, by up to 1.8 eV.", "r²SCAN+U can choose the wrong magnetic order, or give one to a crystal that really has none."], "caution": "Some of these results are doubtful; see the notes after them.", "values": {"neel_temperature_K": 59, "mean_field_temperature_K": 252, "curie_weiss_temperature_K": -193, "model_keeps_the_order": true, "magnon_bandwidth_meV": 78, "fastest_magnon_speed_km_per_s": 40, "mean_spins_with_what_they_induce_μB": {"Ni": 1.94}, "chief_couplings": [{"pair": "Ni–Ni", "distance_Å": 2.97, "neighbours": 2, "spins": "parallel", "J_meV": 3.5}, {"pair": "Ni–Ni", "distance_Å": 4.2, "neighbours": 2, "spins": "opposed", "J_meV": -28.8}, {"pair": "Ni–Ni", "distance_Å": 5.14, "neighbours": 12, "spins": "67% opposed", "J_meV": 0.08}, {"pair": "Ni–Ni", "distance_Å": 5.94, "neighbours": 2, "spins": "parallel", "J_meV": -0.6}]}, "structure": {"cell": {"a": 2.972, "b": 4.201, "c": 8.881}, "sites": [["Mg", "4i", 0, 0, 0.3348], ["Ni", "2a", 0, 0, 0], ["O", "2d", 0.5, 0, 0.5], ["O", "4j", 0.5, 0, 0.1683]], "relaxed_in": "r²SCAN+U (U = 2.4 eV on Ni)", "starting_structure": "a calculated one from the Open Quantum Materials Database"}, "ground_state": {"method": "r²SCAN+U", "program": "dft", "energy_above_hull_meV_per_atom": 3, "magnetic_order": "antiferromagnetic"}, "notes_on_the_results": {"notes": ["In this calculation it is an insulator.", "All of one atom's couplings add up to: Ni +65.2 meV. In such a sum each counts as positive where it favours this order. The model fades them out between 7 and 14 Å, and each sum is of the faded ones, though the chief couplings are given whole. In the model, parallel spins lie 57 meV per spin above this order, with the structure held.", "In the model this order is stable against every small turn, so no spiral, canting or other order lies lower.", "In one direction its order has next to no stiffness, since its layers or chains are hardly coupled or since couplings cancel, and a lone layer or chain of such spins never quite orders. So the Monte Carlo's figure is only an estimate: the temperature at which the order spreads across the finite sample that was simulated, or across one of its layers. Whether and where the real crystal orders would depend on its anisotropy and on quantum fluctuations, which are left out.", "The magnons are from linear spin-wave theory without anisotropy. The long waves' speed in the slowest direction couldn't be settled.", "The response is on a k-mesh of 225 points, with a smearing of 0.05 eV.", "For Cr, Mn, Fe and Ni, r²SCAN's couplings are usually too strong (judging by Alaei et al., arXiv:2504.15764). Classical spins order too low, which partly hides that in the temperature."]}, "run_times": {"this_property": ["r²SCAN single point (12 atoms, 144 k-points, spin-polarised, light settings): 16 s on 4 vCPUs (AMD EPYC).", "r²SCAN single point with exchange couplings (12 atoms, 225 k-points, spin-polarised): 5.3 min on 4 vCPUs (Intel Xeon).", "UppASD, classical Heisenberg Monte Carlo temperature scan with the model's ground state and spin waves (2 spins and 208 couplings per cell, supercells of some thousands of spins): 2.0 min on 2 vCPUs (AMD EPYC).", "UppASD, classical Heisenberg Monte Carlo temperature scan with the model's ground state and spin waves, repeated with runs 16 times as long (2 spins and 208 couplings per cell, supercells of some thousands of spins): 7.9 min on 4 vCPUs (AMD EPYC).", "Together these used 58 vCPU-minutes."]}}